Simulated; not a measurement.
{"formula": "GaSbO3", "space_group": "Cc", "property": "orbital make-up of the electronic states", "method": {"name": "r²SCAN, with Löwdin's projections of the states", "program": "our DFT code", "known_error": "In our tests on 61 crystals, our DFT code and VASP agreed within 0.05 eV on a centre and 1 point on a share nine times in ten, but another choice of orbitals often changes a share by 10 to 60% of itself, and typically moves a centre by 0.1 eV, or by 0.3 for an early metal's d and 0.7 for a metal's p."}, "notes": ["Our DFT code projects the states on free atoms' orbitals, made orthogonal by Löwdin's method, and our own script averages over energy, so counts and shares are approximate.", "A shell's centre is the mean energy of the middle 80% of its filled states, over all its element's atoms, and its marks are the means around their 10% and 90% points. Its count includes its share of the bonds, so a formally empty shell has one too.", "What a shell has below the lowest energy that is counted, as in the 2s bands of N, O and F, is left out, so its count can be short.", "Energies are from the valence-band top, and states are counted down to −12 eV, or −17 for Ga 4s and Sb 5s. A shell may have gaps between its marks, so its centre is a mean and needn't be a level. Weight in a distant band can pull a mark far out, and the centre too.", "The shares of the highest filled and the lowest empty state are means over any states that are degenerate with them. Those within 0.3 eV can differ, since a flatter band nearby can outweigh that state.", "The rest of the states lies in shells that aren't named, such as most elements' outer s, or in no orbital, as between the atoms.", "These states are calculated without spin–orbit coupling, which would split Sb 5p.", "The remaining notes are on the crystal's structure and ground state.", "The gap in r²SCAN is typically 20 to 30% too narrow, by our tests."], "structure": {"cell": {"a": 10.311, "b": 5.577, "c": 5.549, "beta": 111.82}, "sites": [["Ga", "4a", 0, 0.1731, 0], ["Sb", "4a", 0.2072, 0.3154, 0.633], ["O", "4a", 0.0574, 0.085, 0.3465], ["O", "4a", 0.0766, 0.4371, 0.9093], ["O", "4a", 0.3078, 0.3545, 0.3731]], "relaxed_in": "r²SCAN", "starting_structure": "a calculated one from the Alexandria database"}, "values": {"filled_shells": {"Ga 4s": {"electrons_per_atom": 0.5, "centre_eV": -6.71, "lower_mark_eV": -8.6, "upper_mark_eV": -4.4}, "Ga 4p": {"electrons_per_atom": 0.8, "centre_eV": -4.48, "lower_mark_eV": -6.7, "upper_mark_eV": -2.5}, "Sb 5s": {"electrons_per_atom": 1.6, "centre_eV": -6.19, "lower_mark_eV": -9.1, "upper_mark_eV": -0.4}, "Sb 5p": {"electrons_per_atom": 1.5, "centre_eV": -3.82, "lower_mark_eV": -5.9, "upper_mark_eV": -0.4}, "O 2p": {"electrons_per_atom": 5.0, "centre_eV": -3.5, "lower_mark_eV": -6.8, "upper_mark_eV": -1.4}}, "shares_within_0.3_eV_of_the_valence_band_top_percent": {"O 2p": 56, "Sb 5s": 23, "Sb 5p": 18, "Ga 4p": 1, "the rest": 2}, "shares_within_0.3_eV_of_the_conduction_band_bottom_percent": {"Sb 5p": 57, "O 2p": 12, "Ga 4s": 10, "Ga 4p": 1, "Sb 5s": 1, "the rest": 19}, "shares_of_the_highest_filled_state_percent": {"O 2p": 58, "Sb 5s": 21, "Sb 5p": 17, "Ga 4p": 1, "the rest": 2}, "shares_of_the_lowest_empty_state_percent": {"Sb 5p": 58, "O 2p": 12, "Ga 4s": 10, "the rest": 19}}, "ground_state": {"method": "r²SCAN", "program": "our DFT code", "energy_above_hull_meV_per_atom": 67, "magnetic_order": "none"}, "run_times": {"this_property": ["Our DFT code, r²SCAN single point with density of states (10 atoms, 180 k-points, 1,584-point k-mesh for the density of states): 32 s on 16 vCPUs (AMD EPYC)."]}}